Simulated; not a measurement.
{"formula": "MoZn3", "space_group": "Pm-3m", "property": "orbital make-up of the electronic states", "method": {"name": "r²SCAN, with Löwdin's projections of the states", "program": "our DFT code", "known_error": "In our tests on 61 crystals, our DFT code and VASP agreed within 0.05 eV on a centre and 1 point on a share nine times in ten, but another choice of orbitals often changes a share by 10 to 60% of itself, and typically moves a centre by 0.1 eV, or by 0.3 for an early metal's d and 0.7 for a metal's p."}, "notes": ["Our DFT code projects the states on free atoms' orbitals, made orthogonal by Löwdin's method, and our own script averages over energy, so counts and shares are approximate.", "A shell's centre is the mean energy of the middle 80% of its filled states, over all its element's atoms, and its marks are the means around their 10% and 90% points. Its count includes its share of the bonds, so a formally empty shell has one too.", "In our tests against measurement (in arXiv:1505.05245 and arXiv:2007.11150), r²SCAN put the d states of Zn and Cd 1.6 to 3.2 eV too high.", "Energies are from the Fermi level, and states are counted down to −17 eV. A shell may have gaps between its marks, so its centre is a mean and needn't be a level. Weight in a distant band can pull a mark far out, and the centre too.", "Densities of states are of both spins, and are converged to about 5%, except beside narrow peaks and in dips. Those at the Fermi level are averaged over about 0.1 eV, so beside a steep edge they take in its tail.", "The rest of the states lies in shells that aren't named, such as most elements' outer s, or in no orbital, as between the atoms. Most metals' empty p shells aren't projected on, so their neighbours' counts and shares take in part of that weight."], "structure": {"cell": {"a": 3.825}, "sites": [["Mo", "1a", 0, 0, 0], ["Zn", "3c", 0, 0.5, 0.5]], "relaxed_in": "r²SCAN", "starting_structure": "a calculated one from the Open Quantum Materials Database"}, "values": {"filled_shells": {"Mo 4d": {"electrons_per_atom": 6.3, "centre_eV": -2.19, "lower_mark_eV": -5.9, "upper_mark_eV": -0.8}, "Zn 3d": {"electrons_per_atom": 10.0, "centre_eV": -7.61, "lower_mark_eV": -8.2, "upper_mark_eV": -7.0}}, "states_at_the_fermi_level_per_eV_per_atom": 0.21, "mean_states_per_eV_per_atom_in_ranges_from_the_fermi_level": {"−1.5 to 0 eV": 0.35, "−0.3 to 0 eV": 0.22, "0 to 0.3 eV": 0.19, "0 to 1.5 eV": 0.46}, "shares_at_the_fermi_level_percent": {"Mo 4d": 71, "Zn 3d": 4, "the rest": 25}, "states_at_the_fermi_level_per_eV_per_atom_of_its_element": {"Mo 4d": 0.61, "Zn 3d": 0.011}}, "ground_state": {"method": "r²SCAN", "program": "our DFT code", "energy_above_hull_meV_per_atom": 0, "magnetic_order": "none"}, "notes_on_the_results": {"notes": ["Within 1.5 eV of the Fermi level the density of states, per eV and atom and averaged over about 0.1 eV, is highest (1.13) at +0.80 eV. It stays above half of that from +0.68 to +1.08 eV. Within 1.5 eV of the Fermi level it is lowest (0.17) at +0.20 eV."]}, "run_times": {"this_property": ["Our DFT code, r²SCAN single point with density of states (4 atoms, 9×9×9 k-mesh, 17×17×17 k-mesh for the density of states): 12 s on 4 vCPUs (AMD EPYC)."]}}